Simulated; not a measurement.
{"film": "amorphous Ga₂O₃", "defect": "an oxygen vacancy", "method": "Plane-wave PAW DFT in VASP 6.6.1, with the potentials In_d, Ga_d_GW, Zn, O and H, at 450 eV, in a periodic amorphous cell of about 72 metal atoms, made self-consistent at the one k-point (¼, ¼, ¼). Each run begins with a rough one in PBEsol, which in a charged cell gives a BRMIX warning, as it starts from neutral atoms. Every run is a single point at a structure that r²SCAN relaxed in our DFT code, in a cell that a learned potential had quenched. A defect's structure is a minimum from a search about one site. It needn't be the lowest there, nor its charge the stable one. The cell has one defect for about 100 O, and a uniform background cancels any charge. Its O are matched to the perfect film's by the least movement, which also names any vacant site, and a distance from the defect is from the nearest of that site and its H. r²SCAN and LAK are meta-GGAs, and HSE06 is a screened hybrid. A shift is a core electron's binding energy, as XPS sees it, less its element's mean in the perfect cell. An initial-state shift has no hole, and is that of the depth of r²SCAN's 1s level, for the metals too. A shift with the hole comes from the cost in total energy of taking an electron from one atom's O 1s, In 3d, Ga 2p or Zn 2p shell and out of the cell, while the valence electrons relax, without spin, and the atoms and the other core electrons are held. That cost less the 1s level's depth is set against its mean over eight O, or two atoms of that metal, drawn at random from the perfect cell, and the difference is added to the initial-state shift. A defect's cell is aligned with the perfect one on the levels of the half of the atoms that lie furthest from the defect. The atoms described are any hydroxyl's O, the nearest metal to any H on metal and, where electrons are trapped, the nearby metal or pair of metals whose spheres gain most s electrons in r²SCAN. Beside an H, those must also match the metals that hold the electrons in our DFT code. If that leaves no O or no metal, the most changed one is added, which is that within 4 Å whose 1s level the defect moves most, up or down. In, Ga and Zn count as bonded to O within 2.65, 2.35 and 2.5 Å, and to H within 2.45, 2.2 and 2.25, and H to O within 1.3.", "film's_making": "The film is modelled by 8 cubic, periodic and stoichiometric cells of 180 atoms, with no surface and no hydrogen of their own. A learned potential cooled each from a melt, at 10 K/ps from 1,900 to 700 K, at no pressure. r²SCAN relaxed the cells to zero pressure, though a cube keeps a shear stress of about 1 GPa, and aged them: it put a vacancy (neutral, and +2) or a proton at each O, or a hydride beside each metal atom, relaxed, undid that and relaxed again, and kept any form that was over 0.04 eV lower with no O–O or metal–metal bond. A wider search can still find lower ones. A sputtered or ALD film isn't made so, and its structure may differ.", "known_errors": "An initial-state shift can have the wrong sign beside a defect: in our first 450 or so defects, r²SCAN's hole added 0.4 to 1.0 eV at a hydroxyl, and took 0.3 to 1.0 eV from a metal with trapped electrons, 0.2 ± 0.1 from a hydride's metal and 0.1 ± 0.2 from an O beside a vacancy. Beside a charged defect that was alone, with no free carriers, the shifts would be roughly 0.2 eV higher for each positive charge and lower for each negative one, which can be 100% of them, and that isn't added. The few drawn atoms leave the zero of the shifts with a hole unsure by about 0.04 eV, or 8% of a shift of 0.5 eV. In five defects' cells, a cutoff of 600 eV or four k-points moved r²SCAN's shifts by at most 0.01 eV, or 2% of their mean size. Between gases, such shifts were within about 5% of those of PySCF with all electrons, though each metal had only two or three gases. No larger cell was tried, and no second code has repeated a film.", "lab_check": "Against hydroxyls' measured O 1s shifts in eight crystalline hydroxides and oxyhydroxides, r²SCAN's were 14% (0.16 eV) off on average, mostly too small, which passes our bar of 25%. LAK's and HSE06's were 12% off. In amorphous InGaZnO₄, ZnGa₂O₄ and ZnAl₂O₄, seven separations of O 1s from a metal's line, less the same in that metal's own oxide, were 92% (0.23 eV) off in r²SCAN, which misses that bar, though the sources themselves scatter by 0.1 to 0.3 eV. The shifts of metal–metal bonds in GaSe and InSe had the right sign and were 33% too small, but are too few for a test. No shift at a vacancy or a hydride was checked.", "series": "XPS shifts: oxygen vacancies in amorphous Ga₂O₃", "cell": {"name": "cell 2, site 103", "atoms_with_no_defect": "Ga72 O108", "side_Å": 12.88, "film's_density_g/cm³": 5.26}, "charge": "+2", "metals_about_the_vacant_site_in_the_perfect_film": "Ga4", "atoms_within_4_Å_of_the_defect_or_described_below,_by_their_numbers_in_this_cell,_xyz_in_Å": "the vacant site: 0.00 0.00 0.00; Ga 18: 1.33 0.99 0.97; O 78: -0.39 1.61 1.08; Ga 64: -1.85 0.93 0.20; O 106: 0.49 -1.33 1.77; O 169: -1.99 -0.41 -1.08; O 82: 0.37 -1.86 -1.51; Ga 10: 0.20 -2.42 0.23; O 96: 2.54 -0.10 0.04; Ga 54: -0.66 -0.53 -2.44; O 139: -1.07 2.01 -1.43; O 121: 1.00 0.50 -2.67; O 172: -2.55 -0.22 1.65; O 101: -1.59 -2.57 0.70; Ga 17: 2.55 0.01 -1.84; O 140: 1.97 2.44 -0.16; Ga 38: -1.40 -1.61 2.41; Ga 53: 0.45 2.99 -1.09; Ga 12: -2.92 -1.90 -0.39; O 163: 1.59 1.58 2.72; O 102: -2.95 2.42 0.48", "about_this_form": ["A wider search in r²SCAN has since found a lower form at this site and charge."], "atoms": [{"line": "O 1s of atom 169", "is": "the most changed O within 4 Å", "neighbours_(and_how_many_O_each_metal_has)": "Ga at 1.86 Å (5 O), Ga at 1.89 Å (4 O), Ga at 1.91 Å (5 O)", "from_the_defect_Å": 2.31, "in_the_perfect_film": "Ga at 1.85 Å (4 O), Ga at 1.95 Å (6 O), Ga at 2.00 Å (6 O)", "moved_from_there_Å": 0.28, "initial-state_shift_in_r²SCAN_eV": 0.38, "of_which_the_change_from_the_perfect_film_eV": 0.78, "shift_with_the_hole_eV": {"r²SCAN": 0.39, "LAK": 0.4, "HSE06": 0.39}}, {"line": "Ga 2p of atom 18", "is": "the most changed metal within 4 Å", "neighbours": "O at 1.83, 1.86, 1.88 and 1.95 Å; nearest metal Ga at 3.00 Å", "from_the_defect_Å": 1.92, "in_the_perfect_film": "O at 1.85, 1.86, 1.94, 1.96 and 2.15 Å; nearest metal Ga at 3.00 Å", "moved_from_there_Å": 0.1, "initial-state_shift_in_r²SCAN_eV": 0.49, "of_which_the_change_from_the_perfect_film_eV": 0.43, "shift_with_the_hole_eV": {"r²SCAN": 0.41, "LAK": 0.43, "HSE06": 0.44}}], "other_atoms_within_4_Å": {"columns": "the atom (and its neighbours), its distance from the defect in Å, its initial-state shift in r²SCAN, and the change in that from the perfect film, in eV", "rows": ["O 78 (Ga2, was Ga4) 1.98 -0.04 0.37", "Ga 64 (5 O, was 6 O) 2.08 0.00 0.14", "O 106 (Ga3) 2.26 0.37 0.69", "O 82 (Ga3) 2.43 0.34 0.47", "Ga 10 (4 O, was 5 O) 2.44 0.25 0.34", "O 96 (Ga3) 2.55 0.43 0.48", "Ga 54 (5 O, was 6 O) 2.58 0.28 0.39", "O 139 (Ga3, was Ga4) 2.69 -0.10 -0.13", "O 121 (Ga3) 2.90 -0.03 0.21", "O 172 (Ga3) 3.04 0.07 0.09", "O 101 (Ga3) 3.10 -0.01 0.33", "Ga 17 (4 O) 3.14 -0.03 0.15", "O 140 (Ga3) 3.14 0.38 -0.05", "Ga 38 (5 O) 3.21 0.22 0.21", "Ga 53 (4 O) 3.21 -0.07 -0.02", "Ga 12 (4 O) 3.51 0.31 0.39", "O 163 (Ga3) 3.53 0.47 0.38", "O 102 (Ga3) 3.85 0.54 0.53"]}, "initial-state_shifts_in_r²SCAN_of_the_cell's_107_O": {"mean_change_from_the_perfect_film_of_the_12_within_4_Å_eV": 0.35, "greatest_eV": {"here": 0.88, "at_the_same_sites_in_the_perfect_film": 0.86}, "number_over_+0.8_eV": {"here": 1, "at_the_same_sites_in_the_perfect_film": 2}}, "rough_addition_to_the_shifts_beside_the_defect_if_it_were_alone,_with_no_background_or_free_carriers,_as_a_point_charge_in_the_film's_calculated_static_permittivity_eV": 0.47, "mean_seconds_for_one_hole_on_16_vCPUs,_with_the_last_two_starting_from_r²SCAN's_orbitals": {"the start in PBEsol": 304, "r²SCAN": 404, "LAK": 348, "HSE06": 2798}, "run_times": ["r²SCAN ground state, with core levels and field gradients, in VASP, 2 runs (179 to 180 atoms): 517 to 594 s each on 16 vCPUs (AMD EPYC, Intel Xeon).", "single points with a core hole in r²SCAN, then LAK, then HSE06, in VASP, 2 runs (179 atoms): 2,844 to 4,866 s each on 16 vCPUs (AMD EPYC, Intel Xeon).", "LAK ground state, with core levels and field gradients, in VASP (179 atoms): 458 s on 16 vCPUs (Intel Xeon).", "HSE06 ground state, with core levels and field gradients, in VASP (179 atoms): 3,156 s on 16 vCPUs (Intel Xeon)."]}